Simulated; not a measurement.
{"formula": "NbOBr2Cl", "space_group": "C2", "property": "band gap", "method": {"name": "HSE06, without phonons or spin–orbit coupling, but for the values that name the coupling", "program": "dft", "known_error": "In our tests on 25 oxides of early transition metals to which it gave 2 to 4 eV, HSE06 missed the measured gap, mostly an edge of absorption, by 0.4 eV on average, and was usually too wide."}, "notes": ["HSE06's band edges were sought on its k-mesh, at points where the ground state's bands lie at or near their edges, and where its own levels pointed to a narrower gap. So a place that symmetry doesn't fix is usually taken from those bands, and is only rough.", "Coordinates of k are in the reciprocal axes of the conventional cell."], "structure": {"cell": {"a": 12.923, "b": 3.888, "c": 11.196, "beta": 117.55}, "sites": [["Nb", "4c", 0.1232, 0, 0.1997], ["O", "4c", 0.1126, 0.5435, 0.1837], ["Br", "4c", 0.1095, 0.0598, 0.9517], ["Br", "4c", 0.0993, 0.0513, 0.4024], ["Cl", "4c", 0.1787, 0.5524, 0.7145]], "relaxed_in": "r²SCAN+rVV10", "starting_structure": "a calculated one from the Open Quantum Materials Database"}, "values": {"band_gap_eV": 3.09, "gap_type": "indirect, but nearly direct", "valence_top_at": "zone-boundary point k = (1, 0, 0)", "conduction_bottom_at": "near k = (1, 0.13, 0)", "least_direct_gap_eV": 3.11, "least_direct_gap_at": "zone-boundary point k = (1, 0, 0)", "band_gap_with_spin_orbit_eV": 3.06}, "ground_state": {"method": "r²SCAN+rVV10", "program": "dft", "energy_above_hull_meV_per_atom": 1, "band_gap_eV": 2.32, "magnetic_order": "none"}, "notes_on_the_results": {"notes": ["At their nearest, the two edges' k-points lie 0.22 Å⁻¹ apart.", "The gap with spin–orbit coupling is HSE06's, less the 0.03 eV that the coupling takes from the gap in r²SCAN on this structure."]}, "run_times": {"this_property": ["HSE06 single point with band energies (10 atoms, 36 k-points, bands at 4 k-points): 15 s on 16 vCPUs (Intel Xeon).", "r²SCAN single point, 2 runs (10 atoms): 9 s (36 k-points) and 12 s (160 k-points) on 4 vCPUs.", "r²SCAN single point with band energies (10 atoms, 36 k-points, bands at 99 k-points): 6 s on 16 vCPUs (AMD EPYC).", "r²SCAN single point with band energies (10 atoms, 36 k-points, bands at 33 k-points): 17 s on 4 vCPUs (Intel Xeon).", "r²SCAN+SOC single point with band energies (10 atoms, 36 k-points, with a search for the band edges over many further k-points): 20 s on 16 vCPUs (AMD EPYC).", "Together these used 13 vCPU-minutes.", "Of these, the runs added for a study of the band edges with spin–orbit coupling (methods run: r²SCAN, r²SCAN+SOC) used 9.5 vCPU-minutes.", "A calculation may also rest on runs that weren't added for it."]}}